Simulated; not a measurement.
{"material": "amorphous Sc₀.₈Si₀.₂O₁.₆ on GaN", "family": "amorphous insulators on GaN and silicon carbide", "design": {"channel": "GaN", "host": "Sc", "guest": "Si", "share": 0.2, "nitrogen": 0}, "what": "one cell of amorphous Sc₀.₈Si₀.₂O₁.₆", "formula": "Sc32O64Si8", "method": "Quenched from the melt with the learned potential PET-MAD, which also gave the vibrations, and relaxed with its cell in r²SCAN (our DFT code). The gap with vibrations is from one snapshot, so its difference from the gap at rest is noisy. A gap is at Γ. It passes over one filled level for every 20 anions, and up to as many empty ones that are spread over fewer than ten atoms. Our DFT code is version 0.2.0, and VASP is version 6.6.1, in our patched build r10. PET-MAD gives forces in two ways, as the gradient of its energy and by a quicker direct prediction, which needn't agree with it. This cell was quenched with the gradient, and the glasses in the method's own check against measurements with the direct forces. The optical permittivity is from r²SCAN in VASP.", "check_against_measurements": {"summary": "Barriers for holes were compared with 18 photoemission values from three groups, mostly of simple oxides on GaN. A change of insulator within one group's values was 0.63 eV off, against 1.03 eV for predicting no change, but among the metal oxides alone it was hardly better than predicting no change. Barriers for electrons failed the same check (1.6 eV off, no better than no change), and oxynitrides, the interface's own dipole and the other properties are unchecked.", "properties": {"barrier for holes": {"bar": "missed, with an error in a change of 0.63 eV, where 0.5 was allowed and predicting no change gives 1.03", "least_change_taken_as_resolved": "0.65 eV"}}, "failed": {"barrier for electrons": "an error in a change of 1.63 eV, against a bar of 0.50 and 1.60 for predicting no change"}}, "known_limit": "Against 12 measured cases on GaN and SiC, ten of this method's conduction edges were within about 0.8 eV, as often high as low. MgO's was about 3 eV too low, and that of an oxide of Al and Ti 1.5 eV too high. So a change in the barrier for electrons between insulators was no better than predicting none.", "caveats": ["By our own rule, a cell is partly crystallised if its cations' strongest Bragg peak is over half a perfect crystal's. Glassy ones have 0.15 to 0.4 of it, and some lie between.", "The hybrid's gaps of these glasses can miss those of real films by about 2 eV either way. Silica's is 9.9 eV against a measured 8.9 (Afanas'ev and Stesmans, 2000), and MgO's barriers on GaN are 2.3 eV for holes and 0.1 for electrons, against a measured 1.2 and 2.8 (Supardan and colleagues, 2019)."], "quench_ps": 14.1, "partly_crystallised": false, "density_g_cm3": 3.262, "optical_permittivity_zz": 3.581, "gap_ev": {"r2scan": 4.198, "hse06": 5.348, "dielectric_dependent_pbe0": 6.388, "dielectric_dependent_pbe0_with_vibrations": 5.8}, "cations": {"Sc": {"anions_around": 5.656, "median_bond_angstrom": 2.102}, "Si": {"anions_around": 4.0, "median_bond_angstrom": 1.629}}, "largest_force_left_ev_angstrom": 0.033, "structure_from_learned_potential": {"lattice_angstrom": [[11.127, 0.0, 0.0], [0.0, 11.127, 0.0], [0.0, 0.0, 11.127]], "sites_fractional": [["O", 0.7533, 0.1813, 0.7837], ["Sc", 0.8427, 0.2858, 0.433], ["Sc", 0.2135, 0.2894, 0.4692], ["O", 0.2237, 0.4098, 0.6114], ["Sc", 0.3802, 0.9335, 0.5487], ["O", 0.9494, 0.8007, 0.5913], ["O", 0.9079, 0.5749, 0.3237], ["Sc", 0.1065, 0.2577, 0.9668], ["O", 0.1474, 0.8398, 0.8213], ["O", 0.7494, 0.649, 0.4919], ["Sc", 0.9094, 0.924, 0.2728], ["O", 0.6993, 0.764, 0.9697], ["O", 0.1399, 0.2737, 0.1532], ["O", 0.1936, 0.9969, 0.5589], ["Si", 0.0328, 0.3708, 0.1839], ["Sc", 0.9489, 0.6729, 0.4682], ["O", 0.419, 0.4914, 0.7633], ["O", 0.5079, 0.5054, 0.5097], ["Sc", 0.514, 0.3459, 0.4167], ["O", 0.9543, 0.3239, 0.2961], ["O", 0.6037, 0.5296, 0.9559], ["Sc", 0.4713, 0.7716, 0.3195], ["O", 0.3537, 0.8017, 0.9143], ["Si", 0.8124, 0.1319, 0.0937], ["O", 0.8038, 0.0759, 0.2273], ["O", 0.2841, 0.631, 0.5326], ["O", 0.2793, 0.3151, 0.937], ["O", 0.4103, 0.3681, 0.2561], ["O", 0.5322, 0.766, 0.5084], ["O", 0.3809, 0.1378, 0.1703], ["Sc", 0.8848, 0.0763, 0.8661], ["Sc", 0.2828, 0.5036, 0.2313], ["Sc", 0.6121, 0.1777, 0.9371], ["O", 0.4889, 0.055, 0.9647], ["O", 0.7633, 0.1321, 0.507], ["O", 0.1025, 0.5014, 0.1876], ["O", 0.1297, 0.7442, 0.0915], ["Sc", 0.1955, 0.8307, 0.2777], ["O", 0.5103, 0.2962, 0.0504], ["Sc", 0.6031, 0.6527, 0.0909], ["Si", 0.4711, 0.252, 0.1859], ["O", 0.5821, 0.6345, 0.2698], ["O", 0.0544, 0.5649, 0.5502], ["O", 0.0693, 0.1872, 0.5467], ["O", 0.3602, 0.7991, 0.6792], ["Sc", 0.4292, 0.6244, 0.6288], ["Sc", 0.3481, 0.1448, 0.8791], ["O", 0.5429, 0.9375, 0.2728], ["Si", 0.8428, 0.7919, 0.9833], ["Sc", 0.6766, 0.4744, 0.5729], ["Sc", 0.9824, 0.82, 0.7601], ["O", 0.7755, 0.9037, 0.3939], ["Sc", 0.3158, 0.7201, 0.0648], ["Sc", 0.7142, 0.6173, 0.8438], ["O", 0.5002, 0.222, 0.7945], ["Sc", 0.8534, 0.9549, 0.5512], ["O", 0.7407, 0.0498, 0.9923], ["O", 0.9452, 0.1392, 0.0324], ["Sc", 0.1368, 0.0986, 0.7085], ["Si", 0.663, 0.7435, 0.572], ["O", 0.8873, 0.694, 0.8782], ["O", 0.7405, 0.2588, 0.0712], ["O", 0.6327, 0.639, 0.6821], ["O", 0.3287, 0.8751, 0.3913], ["Sc", 0.99, 0.6518, 0.1867], ["Sc", 0.7879, 0.4228, 0.0218], ["O", 0.5304, 0.0401, 0.5305], ["O", 0.2807, 0.9197, 0.1321], ["Sc", 0.8718, 0.3201, 0.7432], ["O", 0.7693, 0.5587, 0.131], ["O", 0.7201, 0.8581, 0.6378], ["Sc", 0.2038, 0.1035, 0.1786], ["Sc", 0.6473, 0.0414, 0.3666], ["Si", 0.294, 0.8553, 0.7964], ["Sc", 0.1126, 0.9111, 0.0207], ["Sc", 0.6226, 0.1511, 0.6401], ["Sc", 0.4569, 0.963, 0.114], ["O", 0.1804, 0.088, 0.9762], ["O", 0.8003, 0.4518, 0.8387], ["O", 0.0289, 0.7693, 0.3257], ["O", 0.1877, 0.1291, 0.3594], ["Sc", 0.7349, 0.5572, 0.3128], ["O", 0.9643, 0.3832, 0.0523], ["O", 0.071, 0.9712, 0.189], ["Sc", 0.3905, 0.333, 0.6731], ["O", 0.4795, 0.7797, 0.1188], ["O", 0.0076, 0.22, 0.8114], ["O", 0.9566, 0.9995, 0.7158], ["O", 0.8771, 0.7904, 0.1255], ["Sc", 0.4217, 0.433, 0.9397], ["O", 0.381, 0.264, 0.4998], ["O", 0.844, 0.3819, 0.5832], ["O", 0.3585, 0.5449, 0.0616], ["O", 0.5717, 0.2092, 0.2863], ["Si", 0.1075, 0.0687, 0.4649], ["O", 0.3051, 0.9987, 0.7714], ["O", 0.265, 0.2115, 0.7251], ["Si", 0.1899, 0.5242, 0.5261], ["O", 0.9888, 0.0002, 0.4236], ["O", 0.5923, 0.3145, 0.5948], ["O", 0.3048, 0.6806, 0.2572], ["O", 0.9284, 0.9033, 0.9323], ["O", 0.7028, 0.4013, 0.3958], ["O", 0.2056, 0.4538, 0.3937]]}, "structure_after_r2scan": {"lattice_angstrom": [[10.893, 0.009, 0.208], [0.009, 11.16, 0.138], [0.208, 0.138, 11.257]], "sites_fractional": [["O", 0.7473, 0.181, 0.7819], ["Sc", 0.8417, 0.289, 0.4348], ["Sc", 0.2105, 0.2949, 0.4566], ["O", 0.2105, 0.4064, 0.6044], ["Sc", 0.3843, 0.9305, 0.5488], ["O", 0.9533, 0.7917, 0.5934], ["O", 0.9023, 0.5816, 0.3136], ["Sc", 0.1007, 0.2547, 0.9691], ["O", 0.1522, 0.8727, 0.821], ["O", 0.7419, 0.6453, 0.4885], ["Sc", 0.913, 0.9207, 0.2742], ["O", 0.6988, 0.7484, 0.9682], ["O", 0.1358, 0.2654, 0.1533], ["O", 0.1979, 0.9989, 0.5614], ["Si", 0.038, 0.3719, 0.1835], ["Sc", 0.9394, 0.6724, 0.4617], ["O", 0.3966, 0.5001, 0.7658], ["O", 0.4887, 0.4918, 0.5261], ["Sc", 0.5089, 0.3396, 0.4209], ["O", 0.961, 0.3316, 0.3028], ["O", 0.61, 0.5186, 0.9424], ["Sc", 0.4725, 0.7737, 0.314], ["O", 0.3606, 0.826, 0.9189], ["Si", 0.8125, 0.1234, 0.0908], ["O", 0.8047, 0.0708, 0.2256], ["O", 0.2639, 0.6383, 0.5475], ["O", 0.2725, 0.3211, 0.9512], ["O", 0.4029, 0.3588, 0.265], ["O", 0.5267, 0.7633, 0.5079], ["O", 0.3943, 0.1344, 0.1703], ["Sc", 0.8772, 0.0704, 0.8615], ["Sc", 0.2959, 0.5107, 0.2304], ["Sc", 0.6129, 0.1925, 0.9371], ["O", 0.4918, 0.0659, 0.9553], ["O", 0.7693, 0.1282, 0.503], ["O", 0.1146, 0.4995, 0.1825], ["O", 0.1319, 0.7532, 0.0768], ["Sc", 0.1998, 0.8405, 0.285], ["O", 0.5198, 0.3057, 0.062], ["Sc", 0.5814, 0.6287, 0.0876], ["Si", 0.4769, 0.2517, 0.1922], ["O", 0.5599, 0.6188, 0.2725], ["O", 0.0359, 0.5523, 0.5376], ["O", 0.0694, 0.1863, 0.5453], ["O", 0.3601, 0.8019, 0.6865], ["Sc", 0.4149, 0.6271, 0.6342], ["Sc", 0.3473, 0.1562, 0.8833], ["O", 0.5511, 0.9376, 0.2669], ["Si", 0.843, 0.7815, 0.9823], ["Sc", 0.6652, 0.4681, 0.5758], ["Sc", 0.991, 0.8194, 0.7584], ["O", 0.779, 0.8975, 0.3976], ["Sc", 0.3194, 0.7323, 0.0645], ["Sc", 0.7205, 0.6149, 0.8374], ["O", 0.488, 0.2723, 0.8247], ["Sc", 0.8578, 0.9449, 0.5522], ["O", 0.7331, 0.0476, 0.9966], ["O", 0.9491, 0.1218, 0.027], ["Sc", 0.142, 0.0993, 0.7085], ["Si", 0.6566, 0.7382, 0.5721], ["O", 0.8977, 0.6896, 0.8773], ["O", 0.7495, 0.2542, 0.0656], ["O", 0.626, 0.6314, 0.6809], ["O", 0.3315, 0.8745, 0.395], ["Sc", 0.005, 0.6559, 0.1848], ["Sc", 0.7869, 0.4217, 0.0195], ["O", 0.5365, 0.036, 0.5253], ["O", 0.2926, 0.9216, 0.1399], ["Sc", 0.8767, 0.3187, 0.7415], ["O", 0.7475, 0.5441, 0.1328], ["O", 0.715, 0.85, 0.6363], ["Sc", 0.213, 0.1024, 0.1779], ["Sc", 0.6495, 0.0381, 0.3635], ["Si", 0.3044, 0.8744, 0.799], ["Sc", 0.1025, 0.9228, 0.0188], ["Sc", 0.6345, 0.1405, 0.6298], ["Sc", 0.4719, 0.9634, 0.105], ["O", 0.1891, 0.0888, 0.981], ["O", 0.815, 0.4499, 0.8374], ["O", 0.0299, 0.7694, 0.3224], ["O", 0.1939, 0.1287, 0.358], ["Sc", 0.7257, 0.5575, 0.3102], ["O", 0.9667, 0.384, 0.0568], ["O", 0.0748, 0.9732, 0.1899], ["Sc", 0.3811, 0.3435, 0.6717], ["O", 0.489, 0.7814, 0.1188], ["O", 0.0052, 0.2093, 0.8128], ["O", 0.9483, 0.9945, 0.7109], ["O", 0.8788, 0.7818, 0.1218], ["Sc", 0.4248, 0.4272, 0.9322], ["O", 0.3714, 0.2577, 0.5056], ["O", 0.8335, 0.3757, 0.5852], ["O", 0.3882, 0.558, 0.0653], ["O", 0.5768, 0.2105, 0.2922], ["Si", 0.1122, 0.0688, 0.4665], ["O", 0.329, 0.0133, 0.7593], ["O", 0.2564, 0.2226, 0.7393], ["Si", 0.1799, 0.5257, 0.5248], ["O", 0.9979, 0.9932, 0.4243], ["O", 0.5836, 0.3009, 0.5961], ["O", 0.2989, 0.689, 0.2536], ["O", 0.9231, 0.8986, 0.9282], ["O", 0.6971, 0.4026, 0.4017], ["O", 0.2148, 0.4675, 0.3926]]}, "run_times": ["r²SCAN and HSE06 on the channel's crystal in our DFT code (4 atoms): 11 s on 16 vCPUs (Intel Xeon).", "melt and quench of the insulator on the channel with PET-MAD, 10 runs (294 atoms): 1,360 to 2,120 s each on 16 vCPUs (AMD EPYC).", "r²SCAN relaxation of the stack in our DFT code, 10 runs (384 atoms): 360 to 620 s each on 16 vCPUs (AMD EPYC).", "melt, quench and vibrations of the glass with PET-MAD, on its energy's gradient, 6 runs (104 atoms): 3,682 to 3,884 s each on 4 vCPUs (AMD EPYC).", "r²SCAN relaxation of the glass in our DFT code, 6 runs (104 atoms): 75 to 709 s each on 16 vCPUs (AMD EPYC, Intel Xeon).", "levels of the glass in our DFT code, once with HSE06 and twice with dielectric-dependent PBE0, 6 runs (104 atoms): 273 to 577 s each on 16 vCPUs (AMD EPYC, Intel Xeon)."]}